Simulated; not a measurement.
{"formula": "NiMnS4", "space_group": "Imma", "property": "band gap", "method": {"name": "HSE06, without phonons or spin–orbit coupling", "program": "dft", "known_error": "In our tests on 44 magnetic insulators of 3d metals, HSE06 missed the measured gap, mostly an edge of absorption, by 0.7 eV on average, and was usually too wide."}, "notes": ["Whether the gap is direct is judged in the zone of the magnetic cell, which is twice as large as the crystal's primitive cell and folds its bands.", "HSE06 can hold up moments and open a false gap in a compound that is really a metal, as many with one d electron or a mixed valence are.", "The remaining notes are on the crystal's structure and ground state.", "r²SCAN can give a metal moments that are too large, or that the real one lacks, and can choose the wrong order."], "caution": "The crystal's structure or ground state is in some doubt; see the notes after the results.", "structure": {"cell": {"a": 6.705, "b": 6.755, "c": 9.471}, "sites": [["Ni", "4a", 0, 0, 0], ["Mn", "4c", 0.25, 0.25, 0.25], ["S", "8h", 0, 0.0106, 0.2408], ["S", "8i", 0.2257, 0.25, 0.0051]], "relaxed_in": "r²SCAN", "starting_structure": "a calculated one from the Alexandria database"}, "values": {"band_gap_eV": 0.25, "gap_type": "indirect", "least_direct_gap_eV": 0.35}, "ground_state": {"method": "r²SCAN", "program": "dft", "energy_above_hull_meV_per_atom": 80, "band_gap_eV": 0.0, "magnetic_order": "antiferromagnetic"}, "notes_on_the_results": {"notes": ["The remaining notes are on the crystal's structure and ground state.", "The ground state's bands, in r²SCAN, touch or overlap only slightly, and that functional can close a real gap."]}, "run_times": {"this_property": ["HSE06 single point with band energies, 4 runs (24 atoms, 32 k-points, spin-polarised): from 59 s to 2.6 min (both of those: bands at 1 k-point) on 32 vCPUs (Intel Xeon), summing to 7.5 min.", "PBEsol+U single point, 6 runs (24 atoms, 8 k-points, spin-polarised): 15 to 39 s each on 4 vCPUs (Intel Xeon), summing to 2.9 min.", "PBEsol+U search for the lowest filling of the orbitals (24 atoms, 8 k-points, spin-polarised, light settings): 38 s on 4 vCPUs (Intel Xeon).", "Together these used 4.3 vCPU-hours."]}}